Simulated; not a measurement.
{"formula": "RbLu(SeO4)2", "space_group": "P-3", "property": "relaxed structure and formation energy", "method": {"name": "r²SCAN", "program": "dft", "known_error": "On oxides and halides in our tests, it missed measured formation enthalpies by 0.07 eV per atom and volumes by 1% on average. Its competing phases and elements may have used any of our builds. Put on one zero, their energies agreed within 0.13 meV per atom in nine of ten, but about one magnetic run in fifty ended in another state."}, "notes": ["A learned potential took the relaxation's first steps, and DFT finished it. No distortion of lower symmetry was looked for, except any that an order of spins or orbitals brings, so the crystal may be unstable against one.", "The hull is built from a list of measured and predicted phases of these elements, in the same method. Most of those were relaxed by a learned potential and then loosely by DFT, which in a few left the potential's cell as it was.", "A label such as O1 counts that element's sites, in the structure's order.", "The formation energy is relative to bcc Rb, hcp Lu (ferromagnetic in r²SCAN, unlike the real metal; the moments lower that metal by about 25 meV per Lu atom), trigonal Se and O₂ molecules.", "The gap in r²SCAN is typically 20 to 30% too narrow, by our tests."], "values": {"formation_energy_eV_per_atom": -1.677, "energy_above_hull_meV_per_atom": 0, "cohesive_energy_eV_per_atom": 4.42, "band_gap_eV": 4.77, "gap_is_direct": false, "least_direct_gap_eV": 4.82, "density_g_per_cm3": 4.35, "volume_Å3_per_atom": 17.37, "magnetic_order": "none", "dimensions_of_bonding": 3, "is_polar": false, "nearest_neighbours_Å": {"Se–O": 1.61, "Lu–O": 2.19, "Rb–O": 3.16}, "neighbours": {"Rb": "12 O (6 at 3.16 and 6 at 3.37 Å)", "Lu": "6 O at 2.19 Å [LuO₆ octahedron, angles 86 to 94°]", "Se": "4 O (1 at 1.61 and 3 at 1.65 Å) [SeO₄ tetrahedron]", "O1": "1 Se at 1.61 Å and 3 Rb at 3.16 Å", "O2": "1 Se at 1.65 Å, 1 Lu at 2.19 Å and 1 Rb at 3.37 Å"}, "lowest_mixture_of_other_formulas": [{"formula": "Lu2(SeO4)3", "space_group": "R-3c", "share_of_atoms": 0.708, "formation_energy_eV_per_atom": -1.696, "structure_is_by_analogy": true}, {"formula": "Rb2SeO4", "space_group": "Pnma", "share_of_atoms": 0.292, "formation_energy_eV_per_atom": -1.547, "structure_is_from": "the Materials Project"}], "energy_above_that_mixture_meV_per_atom": -24}, "structure": {"cell": {"a": 5.331, "c": 8.469}, "sites": [["Rb", "1a", 0, 0, 0], ["Lu", "1b", 0, 0, 0.5], ["Se", "2d", "1/3", "2/3", 0.2732], ["O", "2d", "1/3", "2/3", 0.0827], ["O", "6g", 0.0713, 0.3546, 0.3412]], "relaxed_in": "r²SCAN", "before_relaxation": {"source": "a guess, made by putting other elements into another crystal's structure, and relaxing or resizing it with learned potentials", "space_group": "P-3", "cell": {"a": 5.285, "c": 8.562}, "sites": [["Rb", "1a", 0, 0, 0], ["Lu", "1b", 0, 0, 0.5], ["Se", "2d", "1/3", "2/3", 0.2753], ["O", "2d", "1/3", "2/3", 0.0865], ["O", "6g", 0.0642, 0.355, 0.3428]]}}, "notes_on_the_results": {"notes": ["Through its 6 O, Lu shares corners with 6 Se. Through its 4 O, Se shares corners with 3 Lu. That count leaves out Rb.", "Another structure of this formula, one built by analogy with a form of RbInSe₂O₈, in space group C2/m, lies 3 meV per atom below the crystal, which counts as a tie, and its volume is about 4% larger.", "The relaxed crystal is itself among the listed phases, one built by analogy with a form of RbScSe₂O₈.", "No moments survive from a start with parallel spins.", "The band gap is indirect, from a point near k = (0.34, 0.31, 0.13) to Γ. The least direct gap lies at Γ. Here k is in the reciprocal axes of the conventional cell."]}, "run_times": {"relaxation_and_ground_state": ["The learned potential PET-MAD, first guess at the structure, which DFT may not use (12 atoms): 13 s on 4 vCPUs (AMD EPYC).", "r²SCAN single point, 2 runs (12 atoms): 9 s (48 k-points, spin-polarised) and 17 s (192 k-points) on 4 vCPUs (Intel Xeon).", "r²SCAN relaxation (12 atoms, 48 k-points, 7 steps): 12 s on 4 vCPUs (Intel Xeon).", "r²SCAN single point with band energies, 3 runs (12 atoms, 48 k-points): from 8 s (bands at 19 k-points) to 18 s (bands at 53 k-points) on 4 vCPUs (Intel Xeon), summing to 38 s.", "Together these used 5.9 vCPU-minutes."]}}